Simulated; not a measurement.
{"formula": "NiCuZn", "space_group": "I4mm", "property": "optical response and colour of a metal", "method": {"name": "r²SCAN", "program": "dft", "known_error": "In our tests on 21 metals, its reflectance near 633 nm missed the measured one by 4 percentage points in the median, but by 19 to 28 in copper, TiN and AuAl₂, and in an earlier test by 38 in VN."}, "notes": ["The spectrum is that of independent particles, without local fields or spin–orbit coupling. The free electrons' damping isn't calculated, but taken as 0.1 eV. The transitions between bands are smeared by 0.1 eV, and their lifetimes, which would smooth peaks and dips, are left out.", "A reflectance is a flat surface's at normal incidence, and the colour is that of its mirror reflection in daylight. They and ε are means over polarisations. The film is free-standing and has that mean ε, and the sunlight is AM1.5G. The sphere is far smaller than the wavelength, and a value for a range is a mean over photon energy.", "r²SCAN puts the filled d bands of Cu too high, so any transitions from them begin too low, in a true metal by some tenths of an eV.", "The lowest plasmon is taken as the first energy at which ε₁ rises through zero with an ε₂ under 2, or under 5 if that zero is sharp. The strongest peak of energy loss can lie far higher. Over 8 eV ε₁ often grazes zero, so the plasmon can be many eV wide, and another zero could have counted. Its energy hasn't been tested against measurement."], "values": {"unscreened_plasma_energy_of_free_electrons_eV": 6.42, "least_unscreened_plasma_energy_over_polarisations_eV": 6.09, "polarisation_of_plasmon_and_onset": "along c", "lowest_plasmon_eV": 11.49, "interband_onset_eV": null, "reflectance_percent": {"450 nm": 55, "550 nm": 58, "633 nm": 62, "650 nm": 63}, "permittivity_at_633_nm": {"ε1": -7.9, "ε2": 16}, "interband_ε2": {"0.5 eV": 43, "0.75 eV": 34, "1 eV": 34, "1.25 eV": 26, "1.5 eV": 19, "2 eV": 15, "3 eV": 9.9, "5 eV": 6.9}, "plasmonic_quality_−ε1/ε2_at_633_nm": 0.5, "colour_CIELAB": {"L*": 81, "a*": 1, "b*": 3, "C*": 3}, "sunlight_absorbed_by_an_opaque_piece_percent": 33, "daylight_through_a_10_nm_film_percent": 28, "width_of_hyperbolic_range_eV": 0.0, "absorption_of_a_small_sphere_in_water_um2_per_um3": {"400 to 700 nm": 20, "700 to 1350 nm": 4.6}, "mean_interband_ε2_from_800_to_2500_nm": 31}, "structure": {"cell": {"a": 2.638, "c": 10.003}, "sites": [["Ni", "2a", 0, 0, 0], ["Cu", "2a", 0, 0, 0.3378], ["Zn", "2a", 0, 0, 0.6624]], "relaxed_in": "r²SCAN", "starting_structure": "a calculated one from the Alexandria database"}, "ground_state": {"method": "r²SCAN", "program": "dft", "energy_above_hull_meV_per_atom": 64, "magnetic_order": "none"}, "notes_on_the_results": {"notes": ["The free electrons' plasma energy is 6.42 eV (6.1 across c and 7.0 along c). The plasmon is given for light polarised along c, where the crystal conducts best. With the transitions between bands, the lowest plasmon lies at 11.49 eV, where that polarisation's ε₁ rises through zero and ε₂, with the free electrons' part, is 1.6.", "Up to 8 eV, the mean ε₂ of the transitions between bands has a local peak of 10 at 4.5 eV. For light polarised along c, the ε₂ of the transitions between bands is already over 1 at 0.3 eV, the lowest energy that is looked at, so no onset is given. A clear window, in which it stays under 1 just above the plasmon, is looked for only where the plasmon lies under 5 eV.", "The absorption of a small sphere of it in water has no strong, clear peak between 0.5 and 5 eV, but rises to 78 μm² per μm³ by 5 eV. The sphere's plasmon needs ε₁ near −3.5 and a small ε₂.", "From 3.66 eV to 4.43 eV, ε₁ is negative for one polarisation and positive for another. But to count as hyperbolic it has to be larger in size than ε₂ in both, and no such range is 0.05 eV wide. Within that stretch it comes nearest at 4.21 eV, where ε is 1.7 + 8.8i across c and −1.5 + 7.7i along c."]}, "run_times": {"this_property": ["r²SCAN single point with independent-particle optics (3 atoms, 1,728 k-points, 44 bands, k·p interpolation between the k-points): 68 s on 4 vCPUs (Intel Xeon)."]}}